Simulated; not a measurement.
{"formula": "Tl2SrCrCl6", "space_group": "P-1", "property": "band gap", "method": {"name": "HSE06, without phonons or spin–orbit coupling, but for the values that name the coupling", "program": "dft", "known_error": "In our tests on 44 magnetic insulators of 3d metals, HSE06 missed the measured gap, mostly an edge of absorption, by 0.7 eV on average, and was usually too wide."}, "notes": ["The least direct gap is taken within one spin.", "HSE06's band edges were sought on its k-mesh, at points where the ground state's bands lie at or near their edges, and where its own levels pointed to a narrower gap. So a place that symmetry doesn't fix is usually taken from those bands, and is only rough.", "Excitations within a partly filled d shell can absorb light far below this gap.", "That is with the moments along c, and is only an estimate, since a magnet's band edges may be other states in the two methods.", "Coordinates of k are in the reciprocal axes of the conventional cell.", "The remaining notes are on the crystal's structure and ground state.", "r²SCAN+U+rVV10 can choose the wrong magnetic order, or give one to a crystal that really has none."], "caution": "The crystal's structure or ground state is in some doubt; see the notes after the results.", "values": {"band_gap_eV": 3.15, "gap_type": "indirect", "valence_top_at": "zone-boundary point k = (0.5, 0, 0)", "conduction_bottom_at": "zone-boundary point k = (0.5, 0.5, −0.5)", "least_direct_gap_eV": 3.29, "least_direct_gap_at": "near k = (0.02, 0, 0.2)", "band_gap_with_spin_orbit_eV": 3.15, "sizes_of_the_largest_moments_within_atomic_spheres_μB": {"Cr": 3.45}}, "structure": {"cell": {"a": 7.102, "b": 7.12, "c": 7.392, "alpha": 118.49, "beta": 116.92, "gamma": 90.33}, "sites": [["Tl", "2i", 0.2702, 0.7372, 0.5003], ["Sr", "1a", 0, 0, 0], ["Cr", "1e", 0.5, 0.5, 0], ["Cl", "2i", 0.1826, 0.3252, 0.9611], ["Cl", "2i", 0.2827, 0.2909, 0.5041], ["Cl", "2i", 0.3506, 0.8053, 0.0144]], "relaxed_in": "r²SCAN+U+rVV10 (U = 1 eV on Cr)", "starting_structure": "a calculated one from the Alexandria database"}, "ground_state": {"method": "r²SCAN+U+rVV10", "program": "dft", "energy_above_hull_meV_per_atom": 52, "band_gap_eV": 1.55, "band_gap_with_spin_orbit_eV": 1.55, "magnetic_order": "ferromagnetic", "kind_of_order_is_decided_in_this_method": false}, "notes_on_the_results": {"notes": ["Both edges belong to the majority spin.", "Spin–orbit coupling doesn't change the gap in r²SCAN+U+rVV10 on this structure, and so is taken not to change HSE06's.", "The remaining notes are on the crystal's structure and ground state.", "The magnetic order is undecided, since the lowest states are too close to rank with confidence. The spins lie 7.1 Å or more apart and hardly couple, so they would be paramagnetic at all but the lowest temperatures."]}, "run_times": {"this_property": ["HSE06 single point with band energies (10 atoms, 3×3×3 k-mesh, bands at 10 k-points, spin-polarised): 45 s on 16 vCPUs (Intel Xeon)."]}}